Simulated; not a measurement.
{"formula": "Cs2CoS2", "space_group": "Ibam", "property": "orbital make-up of the electronic states", "method": {"name": "r²SCAN+rVV10, with Löwdin's projections of the states", "program": "our DFT code", "known_error": "In our tests on 61 crystals, our DFT code and VASP agreed within 0.05 eV on a centre and 1 point on a share nine times in ten, but another choice of orbitals often changes a share by 10 to 60% of itself, and typically moves a centre by 0.1 eV, or by 0.3 for an early metal's d and 0.7 for a metal's p."}, "notes": ["Our DFT code projects the states on free atoms' orbitals, made orthogonal by Löwdin's method, and our own script averages over energy, so counts and shares are approximate.", "A shell's centre is the mean energy of the middle 80% of its filled states, over all its element's atoms, and its marks are the means around their 10% and 90% points. Its count includes its share of the bonds, so a formally empty shell has one too.", "Energies are from the valence-band top, and states are counted down to −12 eV, or −17 for Cs 5p and S 3p. A shell may have gaps between its marks, so its centre is a mean and needn't be a level. Weight in a distant band can pull a mark far out, and the centre too.", "The shares of the highest filled and the lowest empty state are means over any states that are degenerate with them. Those within 0.3 eV can differ, since a flatter band nearby can outweigh that state.", "The rest of the states lies in shells that aren't named, such as most elements' outer s, or in no orbital, as between the atoms. Most metals' empty p shells aren't projected on, so their neighbours' counts and shares take in part of that weight.", "The empty d shell of Cs isn't projected on, so the other atoms' shares take in part of that weight.", "These states are calculated without spin–orbit coupling, which would split Cs 5p.", "The remaining notes are on the crystal's structure and ground state.", "Without a U, the gap in r²SCAN+rVV10 of a compound with moments on an open d shell can be several times too narrow.", "r²SCAN+rVV10 can choose the wrong magnetic order, or give one to a crystal that really has none."], "values": {"filled_shells": {"Cs 5p": {"electrons_per_atom": 6.0, "centre_eV": -9.1, "lower_mark_eV": -9.6, "upper_mark_eV": -8.7}, "Co 3d": {"electrons_per_atom": 7.4, "centre_eV": -2.23, "lower_mark_eV": -4.0, "upper_mark_eV": -0.2}, "S 3p": {"electrons_per_atom": 5.2, "centre_eV": -2.4, "lower_mark_eV": -4.1, "upper_mark_eV": -0.7}}, "shares_within_0.3_eV_of_the_valence_band_top_percent": {"Co 3d": 69, "S 3p": 28, "the rest": 4}, "shares_within_0.3_eV_of_the_conduction_band_bottom_percent": {"Co 3d": 71, "S 3p": 14, "the rest": 15}, "shares_of_the_highest_filled_state_percent": {"Co 3d": 67, "S 3p": 29, "the rest": 4}, "shares_of_the_lowest_empty_state_percent": {"Co 3d": 76, "S 3p": 9, "the rest": 15}}, "structure": {"cell": {"a": 7.165, "b": 13.72, "c": 6.248}, "sites": [["Cs", "8j", 0.163, 0.3493, 0], ["Co", "4a", 0, 0, 0.25], ["S", "8j", 0.1666, 0.0908, 0]], "relaxed_in": "r²SCAN+rVV10", "starting_structure": "a calculated one from the Materials Project"}, "ground_state": {"method": "r²SCAN+rVV10", "program": "our DFT code", "energy_above_hull_meV_per_atom": 0, "magnetic_order": "antiferromagnetic"}, "notes_on_the_results": {"notes": ["The highest energy at which Cs 5p holds most of the states is −8.64 eV, and the next band begins 4.15 eV above that."]}, "run_times": {"this_property": ["Our DFT code, r²SCAN+rVV10 single point with density of states (20 atoms, 48 k-points, 288-point k-mesh for the density of states, spin-polarised): 74 s on 16 vCPUs (AMD EPYC)."]}}